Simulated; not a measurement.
{"formula": "Rb3Ag(SeO4)2", "space_group": "P-3m1", "property": "spin–orbit splittings at the band edges", "method": {"name": "r²SCAN with spin–orbit coupling", "program": "dft", "known_error": "In our tests on 11 semiconductors with no atom heavier than tellurium, r²SCAN's split-off energies were typically 5% under the measured ones (in Carrier and Wei, arXiv:cond-mat/0403409), while its gaps are usually too narrow, and its spin splittings have had only one test against measurement (Sakano et al., arXiv:1205.3005)."}, "notes": ["The bands, and so the gap, were made self-consistent with spin–orbit coupling, with no atom moved.", "The crystal has an inversion, which with time reversal keeps every level twofold, so no band's spins are split.", "The remaining notes are on the crystal's structure and ground state.", "r²SCAN puts Cu's and Ag's filled d levels too high, so such a compound's gap is typically 0.8 to 1.5 eV too narrow, and can close."], "structure": {"cell": {"a": 6.014, "c": 7.818}, "sites": [["Rb", "1a", 0, 0, 0], ["Rb", "2d", "1/3", "2/3", 0.3335], ["Ag", "1b", 0, 0, 0.5], ["Se", "2d", "1/3", "2/3", 0.7742], ["O", "2d", "1/3", "2/3", 0.9828], ["O", "6i", 0.1843, 0.8157, 0.6986]], "relaxed_in": "r²SCAN", "starting_structure": "a calculated one from the Alexandria database"}, "values": {"r²SCAN_gap_without_the_coupling_eV": 2.94, "r²SCAN_gap_with_the_coupling_eV": 2.89, "valence_top_at": "A", "conduction_bottom_at": "Γ", "valence_spin_splitting_meV": 0, "valence_spin_splitting_coefficient_α_eV_Å": 0, "conduction_spin_splitting_meV": 0, "conduction_spin_splitting_coefficient_α_eV_Å": 0}, "ground_state": {"method": "r²SCAN", "program": "dft", "energy_above_hull_meV_per_atom": 14, "magnetic_order": "none"}, "notes_on_the_results": {"notes": ["Without the coupling, neither edge is a threefold level that lies clear of the other bands, so no split-off energy is given."]}, "run_times": {"this_property": ["r²SCAN+SOC single point with band energies (14 atoms, 36 k-points, with a search for the band edges over many further k-points): 7 s on 16 vCPUs (AMD EPYC)."]}}